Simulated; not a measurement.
{"formula": "V11FeB8", "space_group": "P2/m", "property": "magnetic moments under pressure", "method": {"name": "r²SCAN, from cells of slightly less and more volume with the shape and atoms relaxed, at 0 K", "program": "dft", "known_error": "In our tests of r²SCAN on three strongly magnetic metals, the net moment's fall with pressure was within 12% of the measured one in two of them, but three times too small in YFe₂, and in 29 crystals whose d ln m/d ln V was 1 or more, another meta-GGA found no magnetic order in half, and typically differed by a factor of two in the rest."}, "notes": ["The remaining notes are on the crystal's structure and ground state.", "r²SCAN puts the magnetic metals Cr, Fe and Co too low in energy beside many of their compounds, so one that has been made can seem unstable, most of all where that element is among its competing phases.", "r²SCAN can give a metal moments that are too large, or that the real one lacks, and can choose the wrong order."], "caution": "The crystal's structure or ground state is in some doubt; see the notes after the results.", "structure": {"cell": {"a": 5.679, "b": 3.006, "c": 11.341, "beta": 90.02}, "sites": [["V", "1a", 0, 0, 0], ["V", "2m", 0.4996, 0, 0.749], ["V", "2n", 0.1779, 0.5, 0.3407], ["V", "2n", 0.1781, 0.5, 0.8382], ["V", "2n", 0.3217, 0.5, 0.0897], ["V", "2n", 0.3209, 0.5, 0.5879], ["Fe", "1c", 0, 0, 0.5], ["B", "2m", 0.1107, 0, 0.6927], ["B", "2m", 0.1114, 0, 0.1961], ["B", "2m", 0.3899, 0, 0.4445], ["B", "2m", 0.3888, 0, 0.9443]], "relaxed_in": "r²SCAN", "starting_structure": "a calculated one from the Materials Project"}, "values": {"log_moment_slope_with_log_volume": 2.45, "hydrostatic_bulk_modulus_GPa": 264}, "ground_state": {"method": "r²SCAN", "program": "dft", "energy_above_hull_meV_per_atom": 18, "magnetic_order": "ferromagnetic", "kind_of_order_is_decided_in_this_method": false}, "notes_on_the_results": {"notes": ["With 2% less and more volume (steps of 0.02 in ln V), and the shape and atoms relaxed, in the same magnetic order, the pressure changes by +5.50 and −5.07 GPa, which is a bulk modulus of 264 GPa. Each 1% of volume changes a by 0.32%, b by 0.36% and c by 0.32%, and the angles too.", "The integral of the spin density's size, which is 0.16 μB per atom, changes by −4.66% when squeezed and by +5.13% when stretched, so d ln m/d ln V is 2.45. The net moment changes by −0.042 and +0.039 μB per formula unit.", "The remaining notes are on the crystal's structure and ground state.", "The magnetic order is undecided, since the lowest states are too close to rank with confidence.", "A non-collinear magnetic order, of which none was calculated, is likely to be lower."]}, "run_times": {"this_property": ["r²SCAN relaxation in a fixed cell, 7 runs (20 atoms, 432 k-points, spin-polarised): from 54 s (1 step) to 2.4 min (4 steps) on 16 vCPUs (Intel Xeon), summing to 14 min."]}}